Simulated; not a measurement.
{"formula": "KBr2F", "space_group": "P4/mmm", "property": "effective masses", "method": {"name": "r²SCAN+rVV10 without spin–orbit coupling or phonons, as the bare bands' conductivity masses, averaged over each edge's carriers at 300 K", "program": "The DFT code and BoltzTraP2 26.3.1", "known_error": "In our tests against HSE06 with spin–orbit coupling, r²SCAN's mean masses were 8% off for the electrons of 12 semiconductors and 13% off for the holes of nine, which were mostly too light."}, "notes": ["A carrier's mass is the harmonic mean over directions.", "The distance to the next band is the least at one k-point, among the states within 0.1 eV of the edge.", "The remaining notes are on the crystal's structure and ground state.", "The gap of a halide in r²SCAN+rVV10 is typically 25 to 35% too narrow, by our tests."], "structure": {"cell": {"a": 3.808, "c": 7.314}, "sites": [["K", "1a", 0, 0, 0], ["Br", "2h", 0.5, 0.5, 0.3393], ["F", "1c", 0.5, 0.5, 0]], "relaxed_in": "r²SCAN+rVV10", "starting_structure": "a calculated one, made by putting other elements into a structure from the Materials Project or the Crystallography Open Database and relaxing it with the learned potential PET-OMat"}, "values": {"electron_mass_mₑ": 0.43, "electron_masses_by_direction_mₑ": {"in the ab plane": 2.3, "along c": 0.16}, "electron_density_of_states_mass_mₑ": 0.91, "effective_density_of_conduction_states_at_300_K_per_cm3": 2.2e+19, "conduction_bottom_at": "Z", "distance_to_the_next_conduction_band_eV": 3.79, "hole_mass_mₑ": 1.5, "hole_masses_by_direction_mₑ": {"in the ab plane": 1.2, "along c": 3.2}, "hole_density_of_states_mass_mₑ": 3.6, "effective_density_of_valence_states_at_300_K_per_cm3": 1.7e+20, "valence_top_at": "R", "distance_to_the_next_valence_band_eV": 0.77}, "ground_state": {"method": "r²SCAN+rVV10", "program": "dft", "energy_above_hull_meV_per_atom": 25, "magnetic_order": "none"}, "run_times": {"this_property": ["r²SCAN+rVV10 single point with band energies, 6 runs (4 atoms, 100 k-points): from 8 s (bands at 170 k-points) to 13 s (bands at 245 k-points) on 4 vCPUs, summing to 64 s.", "BoltzTraP2, band interpolation and Boltzmann transport (4 atoms, 3 bands, 686 irreducible k-points): 23 s on 4 vCPUs (AMD EPYC).", "Together these used 5.8 vCPU-minutes."]}}